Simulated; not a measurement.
{"formula": "Y8Sb4AsSe3", "space_group": "R-3m", "property": "Mössbauer parameters", "of": {"nucleus": "121Sb"}, "method": {"name": "r²SCAN+rVV10", "program": "dft", "known_error": "In our tests its isomer shifts missed 16 measured ones by 0.5 mm/s on average, and its quadrupole couplings missed 83 measured ones of various elements, three of them Sb's, by 10% in the median."}, "notes": ["The parameters are for atoms at rest. Velocities are for the γ ray of 37.13 keV. The coupling is eQVzz, for the ground level's tabulated quadrupole moment Q of −543 mb (Stone, IAEA, INDC(NDS)-0833, 2021). A site's number counts its element's sites in the structure's order.", "The isomer shift is against InSb, from the density at the nucleus by a straight line that is fitted to the measured shifts of 16 sites. In our tests that line put InSb itself at +0.47 mm/s, and not at zero. How well it ranks similar crystals hasn't been tested.", "Spin–orbit coupling is left out, which can move the gradients at and beside Sb. In our tests it moved some heavy elements' by next to nothing, and Bi's in Bi₂Se₃ by over half."], "caution": "Some of these results are doubtful; see the notes after them.", "values": {"sites": {"Sb1": {"isomer_shift_mm_per_s": 1.63, "quadrupole_coupling_mm_per_s": -1.1, "Vzz_1e21_V_per_m2": 2.51, "asymmetry": 0, "Vzz_axis": "along c"}, "Sb2": {"isomer_shift_mm_per_s": 1.66, "quadrupole_coupling_mm_per_s": -0.88, "Vzz_1e21_V_per_m2": 2.01, "asymmetry": 0.25, "Vzz_axis": "at 38° to its shortest bond (to Y)"}}, "mean_isomer_shift_mm_per_s": 1.65}, "structure": {"cell": {"a": 8.441, "c": 20.718}, "sites": [["Y", "6c", 0, 0, 0.2473], ["Y", "18h", 0.1642, 0.8358, 0.5793], ["Sb", "3a", 0, 0, 0], ["Sb", "9e", 0.5, 0, 0], ["As", "3b", 0, 0, 0.5], ["Se", "9d", 0.5, 0, 0.5]], "relaxed_in": "r²SCAN+rVV10", "starting_structure": "a calculated one from the Alexandria database"}, "ground_state": {"method": "r²SCAN+rVV10", "program": "dft", "energy_above_hull_meV_per_atom": 16, "magnetic_order": "none"}, "notes_on_the_results": {"notes": ["At Sb2, a coarser mesh of k-points changes the quadrupole coupling by 0.09 mm/s.", "By Löwdin's projections, Sb1's valence shell holds 1.51 s and 4.03 p electrons, of which the p orbital along the axis of Vzz holds 1.35 electrons, and the two across it 1.34 each on average; Sb2's valence shell holds 1.49 s and 3.99 p electrons, of which the p orbital along the axis of Vzz holds 1.33 electrons, and the two across it 1.33 each on average. These counts move charge from anions to cations, so they compare only between sites with like neighbours, and to about 0.03 electron. In our tests an imbalance of under 0.2 electron followed the gradient poorly. In a few test crystals an s electron was worth about −19 mm/s of shift, and a p electron +1."]}, "run_times": {"this_property": ["r²SCAN+rVV10 single point with electric field gradients, 2 runs (16 atoms): 17 s (6×6×6 k-mesh) and 21 s (432 k-points) on 16 vCPUs (AMD EPYC).", "r²SCAN+rVV10 single point (16 atoms, 8×8×8 k-mesh): 38 s on 16 vCPUs (AMD EPYC).", "Together these used 20 vCPU-minutes."]}}